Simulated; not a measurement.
{"formula": "Sr3GeH2", "space_group": "Cmcm", "property": "band gap", "method": {"name": "HSE06, without phonons or spin–orbit coupling, but for the values that name the coupling", "program": "dft", "known_error": "In our tests on 27 semiconductors to which it gave under 1 eV, HSE06 missed the measured gap by 0.2 eV on average."}, "values": {"band_gap_eV": 0.77, "gap_type": "direct", "valence_top_at": "Γ", "conduction_bottom_at": "Γ", "least_direct_gap_eV": 0.77, "band_gap_with_spin_orbit_eV": 0.76}, "structure": {"cell": {"a": 9.344, "b": 12.366, "c": 5.205}, "sites": [["Sr", "4c", 0, 0.1109, 0.25], ["Sr", "8g", 0.1983, 0.3785, 0.25], ["Ge", "4c", 0, 0.7091, 0.25], ["H", "8e", 0.1587, 0, 0]], "relaxed_in": "r²SCAN+rVV10", "starting_structure": "a calculated one from the Alexandria database"}, "ground_state": {"method": "r²SCAN+rVV10", "program": "dft", "energy_above_hull_meV_per_atom": 53, "band_gap_eV": 0.6, "magnetic_order": "none"}, "notes_on_the_results": {"notes": ["The gap with spin–orbit coupling is HSE06's, less the 0.01 eV that the coupling takes from the gap in r²SCAN on this structure."]}, "run_times": {"this_property": ["HSE06 single point with band energies (12 atoms, 54 k-points, bands at 4 k-points): 38 s on 16 vCPUs (Intel Xeon).", "r²SCAN single point, 2 runs (12 atoms): 7 s (32 k-points) and 17 s (120 k-points) on 4 vCPUs (Intel Xeon).", "r²SCAN single point with band energies (12 atoms, 80 k-points, bands at 91 k-points): 11 s on 16 vCPUs (Intel Xeon).", "r²SCAN single point with band energies (12 atoms, 80 k-points, bands at 4 k-points): 12 s on 4 vCPUs (Intel Xeon).", "r²SCAN+SOC single point with band energies (12 atoms, 54 k-points, with a search for the band edges over many further k-points): 17 s on 16 vCPUs (Intel Xeon).", "Together these used 20 vCPU-minutes.", "Of these, the runs added for a study of the band edges with spin–orbit coupling (methods run: r²SCAN, r²SCAN+SOC) used 9.9 vCPU-minutes.", "A calculation may also rest on runs that weren't added for it."]}}